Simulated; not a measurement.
{"formula": "Sc4CuIn3", "space_group": "P4/mmm", "property": "orbital make-up of the electronic states", "method": {"name": "r²SCAN, with Löwdin's projections of the states", "program": "our DFT code", "known_error": "In our tests on 61 crystals, our DFT code and VASP agreed within 0.05 eV on a centre and 1 point on a share nine times in ten, but another choice of orbitals often changes a share by 10 to 60% of itself, and typically moves a centre by 0.1 eV, or by 0.3 for an early metal's d and 0.7 for a metal's p."}, "notes": ["Our DFT code projects the states on free atoms' orbitals, made orthogonal by Löwdin's method, and our own script averages over energy, so counts and shares are approximate.", "A shell's centre is the mean energy of the middle 80% of its filled states, over all its element's atoms, and its marks are the means around their 10% and 90% points. Its count includes its share of the bonds, so a formally empty shell has one too.", "Energies are from the Fermi level, and states are counted down to −12 eV, or −17 for Sc 3d, In 5s and In 5p. A shell may have gaps between its marks, so its centre is a mean and needn't be a level. Weight in a distant band can pull a mark far out, and the centre too.", "Densities of states are of both spins, and are converged to about 5%, except beside narrow peaks and in dips. Those at the Fermi level are averaged over about 0.1 eV, so beside a steep edge they take in its tail.", "The rest of the states lies in shells that aren't named, such as most elements' outer s, or in no orbital, as between the atoms. Most metals' empty p shells aren't projected on, so their neighbours' counts and shares take in part of that weight.", "The d shell of Sc is wide enough to take in part of the neighbours' states, so its weight in the filled states and at the Fermi level can be too high.", "These states are calculated without spin–orbit coupling, which would split In 5p.", "The remaining notes are on the crystal's structure and ground state.", "r²SCAN can give a metal moments that are too large, or that the real one lacks, and can choose the wrong order."], "caution": "The crystal's structure or ground state is in some doubt; see the notes after the results.", "structure": {"cell": {"a": 3.271, "c": 15.702}, "sites": [["Sc", "2g", 0, 0, 0.0999], ["Sc", "2g", 0, 0, 0.366], ["Cu", "1c", 0.5, 0.5, 0], ["In", "1d", 0.5, 0.5, 0.5], ["In", "2h", 0.5, 0.5, 0.2325]], "relaxed_in": "r²SCAN", "starting_structure": "a calculated one from the Alexandria database"}, "values": {"filled_shells": {"Sc 3d": {"electrons_per_atom": 1.9, "centre_eV": -1.69, "lower_mark_eV": -4.6, "upper_mark_eV": -0.3}, "Cu 3d": {"electrons_per_atom": 9.7, "centre_eV": -3.45, "lower_mark_eV": -3.8, "upper_mark_eV": -2.8}, "In 5s": {"electrons_per_atom": 1.2, "centre_eV": -5.97, "lower_mark_eV": -8.1, "upper_mark_eV": -2.9}, "In 5p": {"electrons_per_atom": 2.5, "centre_eV": -2.57, "lower_mark_eV": -6.2, "upper_mark_eV": -0.8}}, "states_at_the_fermi_level_per_eV_per_atom": 0.63, "mean_states_per_eV_per_atom_in_ranges_from_the_fermi_level": {"−1.5 to 0 eV": 0.59, "−0.3 to 0 eV": 0.53, "0 to 0.3 eV": 0.66, "0 to 1.5 eV": 0.92}, "shares_at_the_fermi_level_percent": {"Sc 3d": 76, "In 5p": 12, "Cu 3d": 3, "In 5s": 2, "the rest": 8}, "states_at_the_fermi_level_per_eV_per_atom_of_its_element": {"Sc 3d": 0.96, "Cu 3d": 0.14, "In 5s": 0.027, "In 5p": 0.2}}, "ground_state": {"method": "r²SCAN", "program": "our DFT code", "energy_above_hull_meV_per_atom": 19, "magnetic_order": "antiferromagnetic", "kind_of_order_is_decided_in_this_method": false}, "notes_on_the_results": {"notes": ["Within 1.5 eV of the Fermi level the density of states, per eV and atom and averaged over about 0.1 eV, is highest (1.27) at +1.30 eV. Within 1.5 eV of the Fermi level it is lowest (0.44) at −0.35 eV.", "The remaining notes are on the crystal's structure and ground state.", "The magnetic order is undecided, since the lowest states are too close to rank with confidence."]}, "run_times": {"this_property": ["Our DFT code, r²SCAN single point with density of states (8 atoms, 363 k-points, 2,000-point k-mesh for the density of states, spin-polarised): 56 s on 16 vCPUs (AMD EPYC)."]}}